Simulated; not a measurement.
{"formula": "MgGe2O5", "space_group": "P-1", "property": "refractive index and optical absorption", "method": {"name": "r²SCAN by independent particles, moved to HSE06's gap, without excitons, local fields, phonons or spin–orbit coupling", "program": "dft", "known_error": "In our tests on 54 crystals with direct gaps over 1.2 eV, it missed the refractive index measured below the gap by 3% on average, while Abbe numbers were about a quarter too high, and absorption near the edge was often only half the measured."}, "notes": ["The remaining notes are on the crystal's structure and ground state.", "The gap in r²SCAN is typically 20 to 30% too narrow, by our tests."], "caution": "The crystal's structure or ground state is in some doubt; see the notes after the results.", "structure": {"cell": {"a": 5.081, "b": 5.491, "c": 6.727, "alpha": 105.87, "beta": 97.64, "gamma": 111.55}, "sites": [["Mg", "2i", 0.3628, 0.7321, 0.2604], ["Ge", "1a", 0, 0, 0], ["Ge", "1b", 0, 0, 0.5], ["Ge", "2i", 0.3083, 0.678, 0.7593], ["O", "2i", 0.0087, 0.356, 0.1507], ["O", "2i", 0.1215, 0.9542, 0.2504], ["O", "2i", 0.2847, 0.8559, 0.5776], ["O", "2i", 0.3122, 0.359, 0.6218], ["O", "2i", 0.408, 0.1965, 0.0045]], "relaxed_in": "r²SCAN", "starting_structure": "a guess, made by putting other elements into another crystal's structure, and relaxing or resizing it with learned potentials"}, "values": {"refractive_index_at_long_wavelengths": 1.82, "electronic_permittivity": 3.32, "refractive_index_at_589_nm": 1.85, "refractive_index_at_589_nm_by_polarisation": {"at 50° from b": 1.82, "at 51° from c": 1.85, "at 48° from c": 1.87}, "birefringence_at_long_wavelengths": 0.042, "birefringence_at_589_nm": 0.043, "abbe_number": 51, "onset_of_direct_absorption_at_1_per_μm_eV": 5.06, "onset_above_band_gap_eV": 0.4, "onset_of_direct_absorption_at_10_per_μm_eV": 5.97, "direct_absorption_at_589_nm_per_μm": 0, "efficiency_of_an_ideal_solar_cell_0.5_μm_thick_by_direct_absorption_percent": 0.0}, "ground_state": {"method": "r²SCAN", "program": "dft", "energy_above_hull_meV_per_atom": 33, "magnetic_order": "none"}, "notes_on_the_results": {"notes": ["Every transition is moved up by 1.18 eV, which makes the least direct gap 4.74 eV, as in HSE06. The band gap in HSE06 is 4.66 eV, and without phonons nothing is absorbed between the two.", "The transition across r²SCAN's least direct gap, at Γ, is forbidden or nearly so: its Kane energy 2|p|²/m is under 0.01 eV. The first transition at that point whose mean Kane energy is 1 eV or more lies 0.22 eV higher.", "Direct absorption that is under 1 per μm, but can still matter in a thick piece, begins at the least direct gap of 4.74 eV.", "Some polarisation reaches 1 per μm at 4.97 eV, and at 5.22 eV all of them do, a spread of 0.25 eV. The first polarisation lies at 18° from b and the last at 40° from c, 88° apart.", "Up to 12 eV, the mean ε₂, smoothed, has a peak of 4.1 at 11.5 eV.", "The onsets share the error of HSE06's gap. In our tests on crystals other than halides to which it gave 4 to 6 eV, HSE06 missed 14 measured band gaps by 0.4 eV on average, nearly always too narrow, and 28 edges of absorption by as much, either way.", "The remaining notes are on the crystal's structure and ground state.", "Learned potentials relaxed some other structures of this formula and put them higher, and DFT didn't calculate them, so one may still be lower."]}, "run_times": {"this_property": ["HSE06 single point with band energies (16 atoms, 48 k-points, bands at 5 k-points): 23 s on 16 vCPUs (AMD EPYC).", "r²SCAN single point with independent-particle optics (16 atoms, 120 k-points, 40 empty bands): 8.4 min on 4 vCPUs (AMD EPYC).", "r²SCAN single point with independent-particle optics (16 atoms, 120 k-points, 1 k-point for the optics, 25 empty bands): 9 s on 16 vCPUs (AMD EPYC).", "Together these used 42 vCPU-minutes."]}}